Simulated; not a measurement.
{"formula": "CaLaRhGe2", "space_group": "C2/m", "property": "plasma frequency and Fermi velocity", "method": {"name": "r²SCAN", "program": "The DFT code and BoltzTraP2 26.3.1", "known_error": "In our tests on 28 metals, its plasma frequencies missed the measured ones by 13% in the median and were mostly too high, most of all in the magnets Fe and FeSn, at 1.7 and 2.6 times the measured."}, "notes": ["BoltzTraP2 interpolated the bands from 257 irreducible k-points. The sums over the Fermi surface are at 300 K, without spin–orbit coupling. The plasma frequency is Drude's, unscreened. All electrons are taken to have one mean free path λ, which isn't calculated. Correlations that make electrons heavier are left out."], "structure": {"cell": {"a": 10.767, "b": 4.368, "c": 11.001, "beta": 115.97}, "sites": [["Ca", "4i", 0.0948, 0, 0.3989], ["La", "4i", 0.2975, 0, 0.8414], ["Rh", "4i", 0.4339, 0, 0.1809], ["Ge", "4i", 0.0463, 0, 0.9152], ["Ge", "4i", 0.3883, 0, 0.387]], "relaxed_in": "r²SCAN", "starting_structure": "a calculated one from the Open Quantum Materials Database"}, "values": {"plasma_frequency_eV": 2.25, "rms_fermi_velocity_1e5_m_per_s": 2.86, "resistivity_times_mean_free_path_1e-16_ohm_m2": 31.3, "lowest_plasma_frequency_eV": 1.13, "highest_plasma_frequency_eV": 3.23, "resistivity_times_mean_free_path_along_best_axis_1e-16_ohm_m2": 16.8, "resistivity_times_mean_free_path_along_worst_axis_1e-16_ohm_m2": 87.8}, "ground_state": {"method": "r²SCAN", "program": "dft", "energy_above_hull_meV_per_atom": 55, "magnetic_order": "none"}, "notes_on_the_results": {"notes": ["The plasma frequency is 3.23 eV along b, 1.85 at 3° from c and 1.13 at 3° from the normal to the bc plane, with a root mean square of 2.25. On their own k-mesh, these sums have 0.55 states per eV and atom at the Fermi level.", "The resistivity times λ is 16.8 × 10⁻¹⁶ Ω m² along b, 40.3 at 6° from c and 87.8 at 6° from the normal to the bc plane, with a harmonic mean of 31.3."]}, "run_times": {"this_property": ["r²SCAN single point with band energies, 3 runs (10 atoms, 240 k-points): from 12 s (bands at 112 k-points) to 28 s (bands at 320 k-points) on 16 vCPUs (AMD EPYC), summing to 60 s.", "BoltzTraP2, band interpolation and Boltzmann transport, 2 runs (10 atoms, 5 bands): 2 s (112 irreducible k-points) and 2 s (257 irreducible k-points) on 4 vCPUs (AMD EPYC).", "Together these used 16 vCPU-minutes."]}}